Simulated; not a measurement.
{"formula": "C16H16N2O4Zn", "space_group": "P2/c", "property": "relaxed structure and formation energy", "method": {"name": "r²SCAN+rVV10", "program": "dft", "known_error": "On molecular and organic crystals with hydrogen in our tests, none with a Hubbard U, it put 14 formation energies 0.1 eV per atom below their measured enthalpies, and made volumes 5% too small, on average. Its competing phases and elements may have used any of our builds. Put on one zero, their energies agreed within 0.13 meV per atom in nine of ten, but about one magnetic run in fifty ended in another state."}, "notes": ["The hull is built from a list of measured and predicted phases of these elements, in the same method. Most of those were relaxed by a learned potential and then loosely by DFT, which in a few left the potential's cell as it was.", "The formation energy leaves out zero-point energy, which matters with so much hydrogen.", "An organic compound can lie far above the hull and still keep, since its bonds change only over high barriers.", "The groups are judged by their atoms' distances, and leave out bonds to metals.", "A label such as H1 counts that element's sites, in the structure's order.", "The formation energy is relative to N₂ molecules, H₂ molecules, hcp Zn, graphite and O₂ molecules.", "Our list of phases has no other structure of this formula, so none was compared.", "The gap in r²SCAN+rVV10 is typically 20 to 30% too narrow, by our tests."], "caution": "Some of these results are doubtful; see the notes after them.", "structure": {"cell": {"a": 9.106, "b": 5.522, "c": 17.401, "beta": 114.65}, "sites": [["N", "4g", 0.1645, 0.1115, 0.3322], ["H", "4g", 0.043, 0.272, 0.5355], ["H", "4g", 0.0625, 0.1722, 0.4159], ["H", "4g", 0.2443, 0.3615, 0.5586], ["H", "4g", 0.2765, -0.0272, 0.7546], ["H", "4g", 0.2016, 0.1351, 0.6203], ["H", "4g", 0.2386, 0.1244, 0.0229], ["H", "4g", 0.4556, 0.2859, 0.8512], ["H", "4g", 0.4593, 0.3907, 0.07], ["Zn", "2e", 0, 0.3392, 0.25], ["C", "4g", 0.1452, 0.5001, 0.143], ["C", "4g", 0.1624, 0.3058, 0.5862], ["C", "4g", 0.1538, 0.0699, 0.4055], ["C", "4g", 0.2719, 0.0165, 0.8143], ["C", "4g", 0.2503, 0.096, 0.964], ["C", "4g", 0.3706, 0.1892, 0.8687], ["C", "4g", 0.3609, 0.233, 0.9458], ["C", "4g", 0.4584, 0.41, 0.0076], ["O", "4g", 0.059, 0.4372, 0.6823], ["O", "4g", 0.2072, 0.2973, 0.1473]], "relaxed_in": "r²SCAN+rVV10", "before_relaxation": {"source": "a measured one from the Crystallography Open Database", "space_group": "P2/c", "cell": {"a": 9.587, "b": 5.696, "c": 17.515, "beta": 115}, "sites": [["N", "4g", 0.1579, 0.0771, 0.3341], ["H", "4g", 0.0863, 0.2552, 0.571], ["H", "4g", 0.1188, 0.1663, 0.4311], ["H", "4g", 0.1909, 0.4363, 0.5523], ["H", "4g", 0.2287, 0.0676, 0.7554], ["H", "4g", 0.2622, 0.2707, 0.6309], ["H", "4g", 0.2858, 0.0923, 0.0271], ["H", "4g", 0.3927, 0.3354, 0.8443], ["H", "4g", 0.4838, 0.3912, 0.0653], ["Zn", "2e", 0, 0.2997, 0.25], ["C", "4g", 0.1389, 0.4589, 0.149], ["C", "4g", 0.1726, 0.3591, 0.5959], ["C", "4g", 0.1758, 0.065, 0.4137], ["C", "4g", 0.2399, 0.0732, 0.8108], ["C", "4g", 0.2756, 0.0917, 0.9719], ["C", "4g", 0.3388, 0.234, 0.8638], ["C", "4g", 0.3591, 0.2459, 0.9474], ["C", "4g", 0.4649, 0.412, 0.0091], ["O", "4g", 0.0436, 0.4813, 0.6777], ["O", "4g", 0.1969, 0.2601, 0.1564]]}}, "values": {"formation_energy_eV_per_atom": -0.269, "energy_above_hull_meV_per_atom": 174, "cohesive_energy_eV_per_atom": 4.97, "band_gap_eV": 2.54, "gap_is_direct": true, "least_direct_gap_eV": 2.54, "density_g_per_cm3": 1.53, "volume_Å3_per_atom": 10.2, "magnetic_order": "none", "covalent_groups_of_non_metals_per_formula_unit": {"C12H10N2": 1, "C2H3O2": 2}, "dimensions_of_bonding": 1, "is_polar": false, "nearest_neighbours_Å": {"H–C": 1.08, "C–O": 1.24, "C–C": 1.34, "N–C": 1.34, "Zn–O": 1.93}, "neighbours": {"N": "2 C at 1.34 Å (119° apart) and 1 Zn at 2.02 Å", "H1, H2, H3, H4, H5, H6, H7 and H8": "1 C at 1.08 to 1.09 Å", "Zn": "2 O at 1.93 Å and 2 N at 2.02 Å [ZnO₂N₂ tetrahedron, angles 100 to 121°]", "C1": "2 O at 1.24 and 1.29 Å (125° apart) and 1 C at 1.51 Å", "C2": "3 H at 1.09 Å and 1 C at 1.51 Å", "C3 and C4": "1 H at 1.08 Å, 1 N at 1.34 Å and 1 C at 1.38 Å (N–C–C 122 to 123°)", "C5, C6 and C8": "1 H at 1.08 to 1.09 Å and 2 C at 1.34 to 1.45 Å (C–C–C 119 to 125°)", "C7": "3 C (2 at 1.40 and 1 at 1.45 Å)", "O1": "1 C at 1.29 Å and 1 Zn at 1.93 Å (C–O–Zn 123°)", "O2": "1 C at 1.24 Å"}, "lowest_mixture_of_other_formulas": [{"formula": "C", "share_of_atoms": 0.385}, {"formula": "NH3·H2O", "space_group": "Pbca", "share_of_atoms": 0.359, "formation_energy_eV_per_atom": -0.675}, {"formula": "CH4", "space_group": "I-43m", "share_of_atoms": 0.128, "formation_energy_eV_per_atom": -0.258, "structure_is_from": "the Materials Project"}, {"formula": "H2O", "space_group": "R-3", "share_of_atoms": 0.077, "formation_energy_eV_per_atom": -1.067, "structure_is_from": "the Materials Project"}, {"formula": "ZnO", "space_group": "P6_3mc", "share_of_atoms": 0.051, "formation_energy_eV_per_atom": -1.665, "structure_is_from": "the Materials Project"}], "energy_above_that_mixture_meV_per_atom": 174}, "measured": ["The calculation began from the structure of COD 4517667 (Shao et al., ACS applied materials & interfaces, 2020, doi:10.1021/acsami.0c05208)."], "notes_on_the_results": {"notes": ["DFT reaches this structure both by itself and after a learned potential has taken the relaxation's first steps. No distortion of lower symmetry was looked for, except any that an order of spins or orbitals brings, so the crystal may be unstable against one.", "The crystal's relaxation moved far from the starting structure.", "Its volume ends 8% smaller than in the measured structure from which it began. The calculation leaves out thermal and zero-point expansion.", "The strongest bonds, judged by their lengths, form chains, and the shortest contact between those is H–H at 2.23 Å. Between atoms other than H it is C–O at 3.27 Å.", "No moments survive from a start with parallel spins.", "The band gap is direct, at the zone-boundary point k = (0.5, 0.5, 0). The valence bands are as high at a point near k = (0.46, 0.26, 0), to within 0.01 eV. Here k is in the reciprocal axes of the conventional cell."]}, "run_times": {"relaxation_and_ground_state": ["The learned potential PET-MAD, first guess at the structure, which DFT may not use (78 atoms): 75 s on 4 vCPUs (AMD EPYC).", "r²SCAN+rVV10 single point, 2 runs (78 atoms, 12 k-points, spin-polarised): 16 to 18 s each on 16 vCPUs (AMD EPYC).", "r²SCAN+rVV10 relaxation, 5 runs (78 atoms): from 12 s (12 k-points, 2 steps) to 56 s (12 k-points, 21 steps) on 16 vCPUs (AMD EPYC), summing to 2.5 min.", "r²SCAN+rVV10 single point with band energies, 2 runs (78 atoms, 12 k-points, bands at 49 k-points): 23 to 26 s each on 16 vCPUs (AMD EPYC).", "Together these used 68 vCPU-minutes."]}}